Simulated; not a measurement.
{"series": "MoOBr4* → MoBr4* + O*, on the clean faces of conductors", "what_changes": "the face", "about": "These values are gathered from the members' own records, and the series may have further members that aren't given here. A pair of members is compared in the methods that have both. The methods disagree on it if two put it in opposite orders, each by more than any stated margin, and it's otherwise too close to tell if one is within that margin. Signs are counted likewise. A percentage is null where the mean size is within the margin. Agreement between methods doesn't show that they're right.", "quantities": [{"quantity": "the reaction's energy, in eV", "methods_and_checks": ["Plane-wave PAW DFT. rev-vdW-DF2 made the structures and vibrations, from starts that learned potentials proposed, and r²SCAN+rVV10, optB88-vdW and RPBE are single points on those structures. optB88-vdW is close kin to rev-vdW-DF2, so their agreement shows little, and RPBE has no dispersion, so it binds large fragments too weakly. A star marks what is adsorbed. Each fragment is alone in its cell on a clean face, where a film that grows is crowded and rough. Energies are electronic, with no zero-point energy unless they say so. Against 9 binding energies of H, O and small molecules on Ru, Rh and Ir, derived from measurements, the mean absolute error was 0.33 eV (29% of the mean size) in rev-vdW-DF2, 0.49 (43%) in r²SCAN+rVV10, 0.33 (29%) in optB88-vdW and 0.29 (25%) in RPBE. In rev-vdW-DF2, all of them were too strong. RPBE's error is mostly that of NH₃ and two alkanes, which it binds too weakly or not at all. In rev-vdW-DF2, 7 differences between them of over 0.2 eV (0.61 on average) were 25% off, and 100% had the right sign. So rev-vdW-DF2 missed our pass mark (0.2 eV and 25%, with differences under 50% off and 85% right in sign). Trends between faces are barely tested. No measured case had a halogen, a precursor or a large ligand, or was on Mo or a compound. In all 26 whole reactions that were checked against tabulated enthalpies (of metal halides, carbonyls and RuO₄), all four methods put the way from the gaseous precursor to the film too far uphill, by a mean 1.6 to 1.9 eV a molecule (47% to 57% of the mean size). Their spread doesn't show this error, and how it's shared among the steps is unknown."], "members": [{"member": "Mo(110)", "rev-vdW-DF2": -1.47, "r²SCAN+rVV10": -1.57, "optB88-vdW": -1.45, "RPBE": -1.3}, {"member": "Mo(321)", "rev-vdW-DF2": -1.59, "r²SCAN+rVV10": -1.77, "optB88-vdW": -1.6, "RPBE": -1.43}, {"member": "Mo₃Si(110)", "rev-vdW-DF2": -0.25, "r²SCAN+rVV10": -0.19, "optB88-vdW": -0.24, "RPBE": -0.2}, {"member": "Mo₅Si₃(110)", "rev-vdW-DF2": -0.28, "r²SCAN+rVV10": -0.31, "optB88-vdW": -0.41, "RPBE": -0.45}, {"member": "hexagonal MoSi₂(10-11)", "note": "MoOBr4* moves an atom of the slab by 0.96 Å, so it doesn't simply lie on the face as that was cut. MoBr4* moves an atom of the slab by 1.02 Å, so it doesn't simply lie on the face as that was cut.", "rev-vdW-DF2": -0.62, "r²SCAN+rVV10": -0.61, "optB88-vdW": -0.53, "RPBE": -0.59}, {"member": "tetragonal MoSi₂(110)", "rev-vdW-DF2": -0.69, "r²SCAN+rVV10": -0.97, "optB88-vdW": -0.68, "RPBE": -0.53}, {"member": "tetragonal MoSi₂(112)", "note": "MoOBr4* moves an atom of the slab by 1.15 Å, so it doesn't simply lie on the face as that was cut.", "rev-vdW-DF2": -0.21, "r²SCAN+rVV10": -0.18, "optB88-vdW": -0.18, "RPBE": -0.06}, {"member": "β-Mo₂N(001)", "note": "MoBr4* has a moment in r²SCAN+rVV10 that differs from rev-vdW-DF2's by over 2 μB, so that energy may include the slab's own magnetism.", "rev-vdW-DF2": -0.3, "r²SCAN+rVV10": -0.69, "optB88-vdW": -0.48, "RPBE": -0.12}]}, {"quantity": "the barrier, as the rise from the reactants to the highest of them, the top and the products, in eV"}]}